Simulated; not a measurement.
{"formula": "Sc2RhPt9", "space_group": "P4/mmm", "property": "magnetic ordering temperature, exchange couplings and magnons", "method": {"name": "r²SCAN linear response, with a classical Monte Carlo", "program": "The DFT code and UppASD 6.0.2"}, "notes": ["The spins are turned slightly, with all the electrons free to relax, and the energy is mapped on E = −Σ J e·e over pairs of unit vectors, so a positive J favours parallel spins.", "The Curie–Weiss temperature is much rougher than an ordering temperature, and can have the wrong sign where couplings compete.", "A coupling's neighbours are the number of such pairs that an atom of its first site has, on average.", "An element's sites are numbered as they come in the structure.", "The values leave out spin–orbit coupling.", "The remaining notes are on the crystal's structure and ground state.", "The magnetic orders were compared without spin–orbit coupling, which is strong on Rh, and can change which is lowest.", "r²SCAN can give a metal moments that are too large, or that the real one lacks, and can choose the wrong order."], "caution": "Some of these results are doubtful; see the notes after them.", "values": {"curie_temperature_K": 205, "mean_field_temperature_K": 270, "curie_weiss_temperature_K": 204, "model_keeps_the_order": true, "magnon_bandwidth_meV": 250, "mean_spins_with_what_they_induce_μB": {"Rh": 1.96, "Pt1": 0.54}, "chief_couplings": [{"pair": "Rh–Pt1", "distance_Å": 2.8, "neighbours": 4, "J_meV": 11.2}, {"pair": "Rh–Pt1", "distance_Å": 6.25, "neighbours": 8, "J_meV": 0.5}, {"pair": "Rh–Rh", "distance_Å": 3.95, "neighbours": 4, "J_meV": 2.5}, {"pair": "Rh–Rh", "distance_Å": 7.91, "neighbours": 4, "J_meV": 2.1}, {"pair": "Rh–Rh", "distance_Å": 11.18, "neighbours": 4, "J_meV": 2.3}, {"pair": "Rh–Rh", "distance_Å": 12.57, "neighbours": 8, "J_meV": 0.15}, {"pair": "Pt1–Pt1", "distance_Å": 3.95, "neighbours": 4, "J_meV": 1.3}, {"pair": "Pt1–Pt1", "distance_Å": 5.59, "neighbours": 4, "J_meV": 1.4}]}, "structure": {"cell": {"a": 3.953, "c": 11.93}, "sites": [["Sc", "2g", 0, 0, 0.3327], ["Rh", "1a", 0, 0, 0], ["Pt", "1c", 0.5, 0.5, 0], ["Pt", "2e", 0, 0.5, 0.5], ["Pt", "2h", 0.5, 0.5, 0.3322], ["Pt", "4i", 0, 0.5, 0.1641]], "relaxed_in": "r²SCAN", "starting_structure": "a calculated one from the Alexandria database"}, "ground_state": {"method": "r²SCAN", "program": "dft", "energy_above_hull_meV_per_atom": 28, "magnetic_order": "ferromagnetic"}, "notes_on_the_results": {"notes": ["In this calculation it is a metal. The moment on Pt4 (0.23 μB) counts as induced, and not as a spin. Induced moments are by Hirshfeld's partitioning.", "All of one atom's couplings add up to: Rh +77.3, Pt1 +61.0 meV. The model fades them out between 12 and 24 Å, and each sum is of the faded ones, though the chief couplings are given whole.", "In the model this order is stable against every small turn, so no spiral, canting or other order lies lower.", "In one direction its order has next to no stiffness, since its layers or chains are hardly coupled or since couplings cancel, and a lone layer or chain of such spins never quite orders. So the Monte Carlo's figure is only an estimate: the temperature at which the order spreads across the finite sample that was simulated, or across one of its layers. Whether and where the real crystal orders would depend on its anisotropy and on quantum fluctuations, which are left out.", "The magnons are from linear spin-wave theory without anisotropy, and the stiffness D of ħω = Dq² is 481 meV Å², the geometric mean of three principal values that run from 220 to 720. That is an exchange stiffness A of 2.6 pJ/m. But the long waves depend too much on distant couplings for that to be given as a value. The higher magnons would be broadened by the electrons' spin flips.", "The response is on a k-mesh of 486 points, with a smearing of 0.1 eV.", "A metal's distant couplings converge slowly. In our test on 142 metals of up to 16 atoms, by the force theorem, a k-mesh 1.5 times as fine, with the couplings faded out by 36 Å, changed the mean-field temperature by a median 1%. It changed those stiffnesses and magnon speeds that we would give as values by a median 3%, and one in ten by over 14%, and it reversed the order's stability against small turns in 9 of the metals."]}, "run_times": {"this_property": ["r²SCAN single point (12 atoms, 100 k-points, spin-polarised, light settings): 14 s on 4 vCPUs (AMD EPYC).", "r²SCAN single point with exchange couplings (12 atoms, 486 k-points, spin-polarised): 8.5 min on 16 vCPUs (Intel Xeon).", "UppASD, classical Heisenberg Monte Carlo temperature scan with the model's ground state and spin waves (2 spins and 588 couplings per cell, supercells of some thousands of spins): 6.2 min on 2 vCPUs (AMD EPYC).", "Together these used 2.5 vCPU-hours."]}}